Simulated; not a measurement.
{"formula": "KLiCeO3", "space_group": "P2_1/m", "property": "electric field gradients and quadrupole couplings", "method": {"name": "r²SCAN", "program": "dft", "known_error": "In our tests on 74 crystals, 83 quadrupole couplings of various elements lay typically 10% from the measured ones, and within 25% four times in five, though small ones can be far off."}, "notes": ["The gradients are for atoms at rest. Vzz is the tensor's principal value of largest size. A coupling is the size of eQVzz/h, for the isotope's tabulated quadrupole moment Q (Stone, IAEA, INDC(NDS)-0833, 2021). A site's number counts its element's sites in the structure's order.", "Spin–orbit coupling is left out, which can move the gradients at and beside Ce. In our tests it moved some heavy elements' by next to nothing, and Bi's in Bi₂Se₃ by over half.", "The remaining notes are on the crystal's structure and ground state.", "The gap in r²SCAN is typically 20 to 30% too narrow, by our tests."], "caution": "Some of these results are doubtful; see the notes after them.", "structure": {"cell": {"a": 7.43, "b": 3.558, "c": 7.563, "beta": 104.06}, "sites": [["K", "2e", 0.2405, 0.25, 0.1948], ["Li", "2e", 0.5923, 0.25, 0.0723], ["Ce", "2e", 0.1699, 0.25, 0.6733], ["O", "2e", 0.4529, 0.25, 0.8279], ["O", "2e", 0.8535, 0.25, 0.5329], ["O", "2e", 0.8578, 0.25, 0.1536]], "relaxed_in": "r²SCAN", "starting_structure": "a calculated one from the Alexandria database"}, "values": {"sites": {"K": {"Vzz_1e21_V_per_m2": -1.97, "asymmetry": 0.08, "isotope": "39K", "quadrupole_coupling_size_MHz": 2.87, "highest_NQR_line_MHz": 1.44}, "Li": {"Vzz_1e21_V_per_m2": 0.12, "asymmetry": 0.45, "Vzz_axis": "at 72° to its shortest bond (to O)", "isotope": "7Li", "quadrupole_coupling_size_MHz": 0.116, "highest_NQR_line_MHz": 0.06}, "Ce": {"Vzz_1e21_V_per_m2": 27.1, "asymmetry": 0.02}, "O1": {"Vzz_1e21_V_per_m2": -1.14, "asymmetry": 0.43, "isotope": "17O", "quadrupole_coupling_size_MHz": 0.707, "highest_NQR_line_MHz": 0.205}, "O2": {"Vzz_1e21_V_per_m2": 0.54, "asymmetry": 0.9, "isotope": "17O", "quadrupole_coupling_size_MHz": 0.334, "highest_NQR_line_MHz": 0.09}, "O3": {"Vzz_1e21_V_per_m2": 1.0, "asymmetry": 0.52, "isotope": "17O", "quadrupole_coupling_size_MHz": 0.62, "highest_NQR_line_MHz": 0.178}}}, "ground_state": {"method": "r²SCAN", "program": "dft", "energy_above_hull_meV_per_atom": 38, "magnetic_order": "none"}, "notes_on_the_results": {"notes": ["Where the asymmetry is near 1, Vzz's sign and axis say little."]}, "run_times": {"this_property": ["r²SCAN single point with electric field gradients (12 atoms, 192 k-points): 55 s on 4 vCPUs (Intel Xeon)."]}}